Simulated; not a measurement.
{"formula": "Ca6N2Se3", "space_group": "R-3c", "property": "refractive index and optical absorption", "method": {"name": "r²SCAN by independent particles, moved to HSE06's gap, without excitons, local fields, phonons or spin–orbit coupling", "program": "dft", "known_error": "In our tests on 54 crystals with direct gaps over 1.2 eV, it missed the refractive index measured below the gap by 3% on average, while Abbe numbers were about a quarter too high, and absorption near the edge was often only half the measured."}, "notes": ["The onsets share the error of HSE06's gap. In our tests on 150 semiconductors to which it gave 1 to 4 eV, HSE06 missed the measured gap by 0.3 eV on average, and was up to about 1 eV too narrow in ionic ones.", "The remaining notes are on the crystal's structure and ground state.", "The gap in r²SCAN is typically 20 to 30% too narrow, by our tests."], "values": {"refractive_index_at_long_wavelengths": 2.31, "electronic_permittivity": 5.32, "refractive_index_at_589_nm": 2.45, "refractive_index_at_589_nm_by_polarisation": {"across c": 2.46, "along c": 2.42}, "birefringence_at_long_wavelengths": 0.031, "birefringence_at_589_nm": 0.041, "abbe_number": null, "onset_of_direct_absorption_at_1_per_μm_eV": 3.18, "onset_above_band_gap_eV": 0.52, "onset_of_direct_absorption_at_10_per_μm_eV": 3.5, "direct_absorption_at_589_nm_per_μm": 0, "efficiency_of_an_ideal_solar_cell_0.5_μm_thick_by_direct_absorption_percent": 3.5}, "structure": {"cell": {"a": 11.372, "c": 12.855}, "sites": [["Ca", "36f", 0.0219, 0.1667, 0.3822], ["N", "6a", 0, 0, 0.25], ["N", "6b", 0, 0, 0], ["Se", "18e", 0.3741, 0, 0.25]], "relaxed_in": "r²SCAN", "starting_structure": "a guess, made by putting other elements into another crystal's structure, and relaxing or resizing it with learned potentials"}, "ground_state": {"method": "r²SCAN", "program": "dft", "energy_above_hull_meV_per_atom": 0, "magnetic_order": "none"}, "notes_on_the_results": {"notes": ["Every transition is moved up by 0.39 eV, which makes the least direct gap 2.67 eV, as in HSE06. That is also its band gap.", "The transition across r²SCAN's least direct gap, at Γ, is weak: its Kane energy 2|p|²/m is 0.44 eV, as a mean over polarisations (0.00 across c and 1.3 along c). The first transition at that point whose mean Kane energy is 1 eV or more lies 0.50 eV higher.", "Direct absorption that is under 1 per μm, but can still matter in a thick piece, begins at the least direct gap of 2.67 eV.", "The polarisations' onsets lie close together: their spread, from where one reaches 1 per μm to where all do, is 0.02 eV.", "Up to 10 eV, the mean ε₂, smoothed, has peaks of 5.8 at 4.2 eV and 8.2 at 6.6 eV.", "The mean index rises by 0.1300 from 656 to 486 nm, for an Abbe number of 11.2, which doesn't count, since the crystal absorbs at or near those wavelengths.", "Sunlight (AM1.5G) offers 4.3 mA/cm² above the band gap of 2.67 eV, of which a film 500 nm thick on a mirror, with no reflection at its front, absorbs 1.6. With only the radiative loss of a perfect absorber with that gap, a film's efficiency would be 3.5%."]}, "run_times": {"this_property": ["HSE06 single point with band energies (22 atoms, 3×3×3 k-mesh, bands at 4 k-points): 46 s on 16 vCPUs (AMD EPYC).", "r²SCAN single point with independent-particle optics, 2 runs (22 atoms, 54 k-points): 46 s (1 k-point for the optics, 97 empty bands) and 37 min (151 empty bands) on 4 vCPUs (AMD EPYC).", "Together these used 2.7 vCPU-hours."]}}